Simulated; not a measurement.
{"formula": "Ti5MnSn3", "space_group": "P6_3/mcm", "property": "magnetic ground state among collinear orders", "method": {"name": "r²SCAN", "program": "dft", "known_error": "On metals of V to Ni other than oxides and halides in our tests, it told rightly whether a magnet has a net moment or is an antiferromagnet in 82 of 96, made strong magnets' net moments 14% too large on average, and gave moments to 13 of 22 that have no magnetic order. Its competing phases and elements may have used any of our builds. Put on one zero, their energies agreed within 0.13 meV per atom in nine of ten, but about one magnetic run in fifty ended in another state."}, "notes": ["The moments are spins alone, and a site's is that within a sphere whose radius is about 0.4 of its atom's shortest bond.", "A label such as Ti1 counts that element's sites, in the structure's order.", "The values with spin–orbit coupling rest on a further run, with no atom moved and the spins started along c. All the others leave it out.", "Plain r²SCAN's moments in the antiferromagnetic metals that we tested were about right where the measured ones are large, but 1 to 2 μB too high where those are about 2 μB or less. Plain r²SCAN also gives moments, small or large, to many metals that have no magnetic order."], "caution": "Some of these results are doubtful; see the notes after them.", "structure": {"cell": {"a": 8.215, "c": 5.498}, "sites": [["Ti", "4d", "1/3", "2/3", 0], ["Ti", "6g", 0.2528, 0, 0.25], ["Mn", "2b", 0, 0, 0], ["Sn", "6g", 0.609, 0, 0.25]], "relaxed_in": "r²SCAN", "starting_structure": "a calculated one from the Materials Project"}, "values": {"magnetic_order": "antiferromagnetic", "kind_of_order_is_decided_in_this_method": true, "net_moment_μB_per_formula_unit": 0.0, "site_moments_μB": {"Ti1": [0.06, -0.06], "Ti2": [0.57, -0.57], "Mn": [2.02, -2.02], "Sn": [0.03, -0.03]}, "with_spin_orbit": {"sizes_of_spin_moments_μB": {"Ti": {"from": 0.02, "to": 0.57}, "Mn": 2.02}}, "without_it_on_the_same_k_points": {"sizes_of_spin_moments_μB": {"Ti": {"from": 0.02, "to": 0.57}, "Mn": 2.02}}, "list_of_orders": [{"order": "the ground state's order (spins opposed in none of the Mn–Mn pairs at 2.75 Å and 2/3 at 8.21 Å)", "energy_meV_per_magnetic_atom": -11.4}, {"order": "parallel spins on Mn with Ti2 opposed", "energy_meV_per_magnetic_atom": 0}, {"order": "spins opposed in half of the Mn–Mn pairs at 2.75 Å and none at 8.21 Å", "energy_meV_per_magnetic_atom": 131}, {"order": "spins opposed in half of the Mn–Mn pairs at 2.75 Å and 2/3 at 8.21 Å", "energy_meV_per_magnetic_atom": 138}, {"order": "spins opposed in all of the Mn–Mn pairs at 2.75 Å and none at 8.21 Å (1.2 μB on Mn)", "energy_meV_per_magnetic_atom": 199}]}, "ground_state": {"method": "r²SCAN", "program": "dft", "energy_above_hull_meV_per_atom": 16}, "notes_on_the_results": {"notes": ["By their coarse meshes of k-points, the list's energies can be several meV off.", "Spins are parallel out to 5.50 Å, and opposed in 2/3 of the Mn–Mn pairs at 8.21 Å and in none at 8.25 Å. The spins form alternating (100) layers, 7.1 Å apart.", "This is the lowest state found from 13 collinear starts. The list's distances and energies, per Mn, are from rougher runs with fewer k-points, on the structure relaxed from parallel spins. With the full k-points, and relaxed only where that promised a gain, this state lies 12.4 meV per Mn below the state whose large Mn spins are parallel. Relaxing this order promised next to no gain, so its structure is the one to which the parallel start relaxed. The list leaves out further states, from +211 up."]}}